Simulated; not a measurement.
{"formula": "Mn2Sc2O7", "space_group": "Fd-3m", "property": "electronic permittivity and Born charges", "method": {"name": "HSE06 perturbation theory, with the ions held, on the structure from r²SCAN+U (U = 1.7 eV on Mn), in its magnetic order", "program": "dft", "known_error": "In our tests of HSE06 on 15 magnetic insulators, beside four in which it gave no value or didn't finish, the electronic permittivity was typically 6% from the measured one, and no crystal's mean error was much over 10%, except in two compounds of Eu, whose values were 20 and 51% too high."}, "notes": ["The indices and the reflectance, at normal incidence, hold well below the gap and above the vibrations, and the polarisability is by Clausius and Mossotti's relation.", "Tensors have x along a and y in the plane of a and b, and a Born tensor is that of the atom at its site's listed position, with a row for each direction of the field. An element's sites are numbered in the structure's order.", "The structure's stability wasn't tested in HSE06.", "The remaining notes are on the crystal's structure and ground state.", "In our tests on oxides, the gap in r²SCAN with a U missed measured ones by 0.5 eV on average, and was about as often too wide as too narrow.", "r²SCAN+U can choose the wrong magnetic order, or give one to a crystal that really has none."], "values": {"electronic_permittivity": 6.28, "refractive_index": 2.51, "principal_refractive_indices": [2.506, 2.506, 2.506], "birefringence": 0.0, "reflectance_below_the_gap": 0.185, "electronic_polarisability_Å3_per_formula_unit": 16.8, "electronic_permittivity_tensor": [[6.28, 0, 0], [0, 6.28, 0], [0, 0, 6.28]], "born_charges_e": [{"site": "Mn", "mean": 4.83, "tensor": [[4.83, -0.44, -0.44], [-0.44, 4.83, -0.44], [-0.44, -0.44, 4.83]]}, {"site": "Sc", "mean": 3.92}, {"site": "O1", "mean": -2.64}, {"site": "O2", "mean": -2.48, "tensor": [[-1.83, 0, 0], [0, -2.8, 1.3], [0, 1.3, -2.8]]}]}, "structure": {"origin_choice": 2, "cell": {"a": 9.59}, "sites": [["Mn", "16c", 0, 0, 0], ["Sc", "16d", 0.5, 0.5, 0.5], ["O", "8b", 0.375, 0.375, 0.375], ["O", "48f", 0.3351, 0.125, 0.125]], "relaxed_in": "r²SCAN+U (U = 1.7 eV on Mn)", "starting_structure": "a calculated one from the Materials Project"}, "ground_state": {"method": "r²SCAN+U", "program": "dft", "energy_above_hull_meV_per_atom": 0, "magnetic_order": "ferromagnetic"}, "run_times": {"this_property": ["HSE06 single point (22 atoms, 3×3×3 k-mesh, spin-polarised): 87 s on 16 vCPUs (Intel Xeon).", "HSE06 DFPT permittivity and Born charges with their ground state (22 atoms, 3×3×3 k-mesh, 6×6×6 k-mesh for the field's response in a reduced basis, 2×2×2 k-mesh for the exact exchange in that response, spin-polarised): 19 min on 16 vCPUs (AMD EPYC).", "Together these used 5.4 vCPU-hours."]}}